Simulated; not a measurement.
{"formula": "La4PdSn8", "space_group": "Pmm2", "property": "orbital make-up of the electronic states", "method": {"name": "r²SCAN, with Löwdin's projections of the states", "program": "our DFT code", "known_error": "In our tests on 61 crystals, our DFT code and VASP agreed within 0.05 eV on a centre and 1 point on a share nine times in ten, but another choice of orbitals often changes a share by 10 to 60% of itself, and typically moves a centre by 0.1 eV, or by 0.3 for an early metal's d and 0.7 for a metal's p."}, "notes": ["Our DFT code projects the states on free atoms' orbitals, made orthogonal by Löwdin's method, and our own script averages over energy, so counts and shares are approximate.", "A shell's centre is the mean energy of the middle 80% of its filled states, over all its element's atoms, and its marks are the means around their 10% and 90% points. Its count includes its share of the bonds, so a formally empty shell has one too.", "Energies are from the Fermi level, and states are counted down to −12 eV, or −17 for La 5d, Sn 5s and Sn 5p. A shell may have gaps between its marks, so its centre is a mean and needn't be a level. Weight in a distant band can pull a mark far out, and the centre too.", "Densities of states are of both spins, and are converged to about 5%, except beside narrow peaks and in dips. Those at the Fermi level are averaged over about 0.1 eV, so beside a steep edge they take in its tail.", "The rest of the states lies in shells that aren't named, such as most elements' outer s, or in no orbital, as between the atoms. Most metals' empty p shells aren't projected on, so their neighbours' counts and shares take in part of that weight.", "The d shell of La is wide enough to take in part of the neighbours' states, so its weight in the filled states and at the Fermi level can be too high.", "The f shell of La is empty in the free atom, so its count is mixed in from other states, and its weight in the filled states and at the Fermi level depends much on the projection.", "These states are calculated without spin–orbit coupling, which would split Sn 5p."], "values": {"filled_shells": {"La 5d": {"electrons_per_atom": 2.2, "centre_eV": -1.9, "lower_mark_eV": -6.7, "upper_mark_eV": -0.4}, "La 4f": {"electrons_per_atom": 0.1, "centre_eV": -1.3, "lower_mark_eV": -4.6, "upper_mark_eV": -0.2}, "Pd 4d": {"electrons_per_atom": 9.3, "centre_eV": -3.51, "lower_mark_eV": -4.8, "upper_mark_eV": -2.0}, "Sn 5s": {"electrons_per_atom": 1.4, "centre_eV": -7.02, "lower_mark_eV": -8.9, "upper_mark_eV": -3.3}, "Sn 5p": {"electrons_per_atom": 2.6, "centre_eV": -2.1, "lower_mark_eV": -6.0, "upper_mark_eV": -0.5}}, "states_at_the_fermi_level_per_eV_per_atom": 0.37, "mean_states_per_eV_per_atom_in_ranges_from_the_fermi_level": {"−1.5 to 0 eV": 0.79, "−0.3 to 0 eV": 0.48, "0 to 0.3 eV": 0.41, "0 to 1.5 eV": 0.45}, "shares_at_the_fermi_level_percent": {"Sn 5p": 48, "La 5d": 37, "La 4f": 5, "Sn 5s": 4, "Pd 4d": 4, "the rest": 3}, "states_at_the_fermi_level_per_eV_per_atom_of_its_element": {"La 5d": 0.44, "La 4f": 0.064, "Pd 4d": 0.17, "Sn 5s": 0.024, "Sn 5p": 0.29}}, "structure": {"cell": {"a": 4.495, "b": 4.574, "c": 18.14}, "sites": [["La", "1a", 0, 0, 0], ["La", "1b", 0, 0.5, 0.4936], ["La", "1c", 0.5, 0, 0.2065], ["La", "1d", 0.5, 0.5, 0.707], ["Pd", "1a", 0, 0, 0.7858], ["Sn", "1a", 0, 0, 0.3543], ["Sn", "1a", 0, 0, 0.6414], ["Sn", "1b", 0, 0.5, 0.1587], ["Sn", "1b", 0, 0.5, 0.8645], ["Sn", "1c", 0.5, 0, 0.5403], ["Sn", "1c", 0.5, 0, 0.8646], ["Sn", "1d", 0.5, 0.5, 0.0544], ["Sn", "1d", 0.5, 0.5, 0.3456]], "relaxed_in": "r²SCAN", "starting_structure": "a calculated one from the Alexandria database"}, "ground_state": {"method": "r²SCAN", "program": "our DFT code", "energy_above_hull_meV_per_atom": 20, "magnetic_order": "none"}, "notes_on_the_results": {"notes": ["Within 1.5 eV of the Fermi level the density of states, per eV and atom and averaged over about 0.1 eV, is highest (1.08) at −1.10 eV. It stays above half of that from −2.23 to −0.18 eV, which reaches beyond those 1.5 eV. Within 1.5 eV of the Fermi level it is lowest (0.27) at +0.70 eV."]}, "run_times": {"this_property": ["Our DFT code, r²SCAN single point with density of states (13 atoms, 192 k-points, 840-point k-mesh for the density of states): 1.7 min on 16 vCPUs (AMD EPYC)."]}}